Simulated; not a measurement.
{"formula": "BaPdRhO6", "space_group": "P312", "property": "band gap and magnetic moments under pressure", "method": {"name": "r²SCAN, from cells of slightly less and more volume with the shape and atoms relaxed, at 0 K", "program": "dft", "known_error": "In our tests of r²SCAN on nine mostly stiff crystals without moments, the gap's dE/d ln V was on average 1.0 eV from the measured one and its dE/dP 7 meV per GPa, though a soft crystal's error per GPa can be many times that, and those tests say nothing of a magnet's slopes."}, "notes": ["The remaining notes are on the crystal's structure and ground state.", "r²SCAN can choose the wrong magnetic order, or give one to a crystal that really has none."], "caution": "Some of these results are doubtful; see the notes after them.", "structure": {"cell": {"a": 5.203, "c": 5.758}, "sites": [["Ba", "1a", 0, 0, 0], ["Pd", "1d", "1/3", "2/3", 0.5], ["Rh", "1f", "2/3", "1/3", 0.5], ["O", "6l", 0.3794, 0.0074, 0.6867]], "relaxed_in": "r²SCAN", "starting_structure": "a calculated one from the Alexandria database"}, "values": {"gap_slope_with_pressure_meV_per_GPa": -1.5, "gap_slope_with_log_volume_eV": 0.14, "least_direct_gap_slope_with_log_volume_eV": -0.09, "log_moment_slope_with_log_volume": 0.18, "hydrostatic_bulk_modulus_GPa": 92.1}, "ground_state": {"method": "r²SCAN", "program": "dft", "energy_above_hull_meV_per_atom": 95, "band_gap_eV": 0.28, "magnetic_order": "antiferromagnetic"}, "notes_on_the_results": {"notes": ["With 1% less and more volume (steps of 0.01 in ln V), and the shape and atoms relaxed, in the same magnetic order, the pressure changes by +0.94 and −0.90 GPa, which is a bulk modulus of 92.1 GPa. Each 1% of volume changes a by 0.21% and c by 0.58%.", "The r²SCAN gap changes by −1 meV when squeezed and by +1 meV when stretched, so dE/d ln V is 0.14 eV and dE/dP is −1.5 meV per GPa.", "The least direct gap changes by +1 meV when squeezed and by −1 meV when stretched, so its dE/d ln V is −0.09 eV and its dE/dP is 0.9 meV per GPa.", "The integral of the spin density's size, which is 0.34 μB per atom, changes by −0.19% when squeezed and by +0.18% when stretched, so d ln m/d ln V is 0.18.", "A slope of under 1 eV in the volume is within the method's error, so even its sign is unsure.", "The remaining notes are on the crystal's structure and ground state.", "Without a U, the gap in r²SCAN of a compound with moments on an open d shell can be several times too narrow.", "The ground state leaves out spin–orbit coupling, which is strong on Rh, and can change or remove the moments, and with them the order and any gap."]}, "run_times": {"this_property": ["r²SCAN relaxation in a fixed cell, 5 runs (18 atoms, 196 k-points, spin-polarised): from 19 s (2 steps) to 24 s (4 steps) on 16 vCPUs (AMD EPYC), summing to 1.8 min.", "r²SCAN single point with band energies, 3 runs (18 atoms, 196 k-points, spin-polarised): from 27 s (bands at 89 k-points) to 35 s (bands at 72 k-points) on 16 vCPUs (AMD EPYC), summing to 89 s.", "Together these used 52 vCPU-minutes."]}}